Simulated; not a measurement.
{"title": "Selective deposition: Mo(CO)₆ [hexacarbonylmolybdenum] on a layer of the inhibitor CF₃COOH [trifluoroacetic acid] on amorphous Al₂O₃ with 7.2 OH per nm²", "layer": {"each_molecule_binds_by": "CF₃COOH + OH* → C₂O₂F₃* + H₂O", "molecules_in_the_full_cell": 4, "molecules_per_nm2": 3.6, "note": "The layer is taken as given here, whether or not it would form and last at a process's temperature."}, "notation": "A star marks what is bound to the surface, and an inhibitor's group is written as its formula in square brackets.", "series": [{"series": "Selective deposition: Mo(CO)₆ [hexacarbonylmolybdenum] on a layer of CF₃COOH [trifluoroacetic acid] on each surface", "what_changes": "the surface"}, {"series": "Selective deposition: each precursor on a layer of CF₃COOH [trifluoroacetic acid] on amorphous Al₂O₃ with 7.2 OH per nm²", "what_changes": "the precursor"}, {"series": "Selective deposition: Mo(CO)₆ [hexacarbonylmolybdenum] on a layer of each inhibitor on amorphous Al₂O₃ with 7.2 OH per nm²", "what_changes": "the inhibitor"}], "method": {"slab": "The slab was cut from a glass that the learned potential PET-MAD-S 1.6 quenched from the melt, and that r²SCAN+rVV10 relaxed to zero stress. Its lower part is held, and carries three split water molecules. That potential placed the water, and annealed the slab, and r²SCAN+rVV10 then chose among several forms. Learned potentials proposed the layer's packing. For this record DFT relaxed all but the 52 held atoms of the slab's 131 (Al₃₆C₈H₁₀O₆₅F₁₂), in a periodic cell of 10.36 by 10.70 Å at 90° (1.11 nm²) that is 30 Å high. Those atoms and that height are the full layer's.", "dft": "Plane-wave PAW DFT, with a cutoff of 570 eV (around which the plane waves fade out), the Γ point alone, Gaussian smearing of 0.01 eV and a dipole correction. Each gas is one molecule in a box, at the same cutoff. Structures were converged on r²SCAN+rVV10's own forces, to 0.05 eV/Å, or at worst 0.1, unless a doubt says otherwise, by our optimiser, in which a learned potential only chooses the next point. Each energy is then a single point with a search for lower electronic states, magnetic ones included. The values in HSE06-D3(BJ), optB88-vdW, rev-vdW-DF2 and ωB97M-V are such single points on r²SCAN+rVV10's structures, and not those methods' own minima or saddles.", "search": "The structures were proposed by the potential PET-MAD (PET-MAD-S 1.6, learned from r²SCAN without spin), with D3(BJ) added. For binding, the whole precursor was dropped on the layer from up to 32 starts, and the lowest were briefly annealed with the layer. A reaction's own start counts as bound too, unless the potential's way in to it has a hump that would hinder it. A lower start behind such a hump is noted, or listed as a reaction if it binds by over 1.8 eV. Each search's energies count from the lowest, in DFT, of a few forms of the layer alone, among them any lower one that it had itself made. These reactions were searched, unless a note says otherwise: up to three sorts with the face itself, at the roomiest places that the layer leaves, and the likeliest of a few sorts of attack on the inhibitor. For each, the precursor was lowered into the layer from up to 32 starts, held with its bonds half made, and annealed. The lowest structures were climbed to saddles, or scanned along those bonds. Where the top was low, the precursor was also drawn back out by stages, to look for a higher point on its way in. DFT then converged the best path's top and its products, but didn't follow the path between them. A saddle has a negative curvature in DFT along the reacting bonds, and may have soft unstable motions besides. Where none was reached, the top is a structure that springs held, without the springs' energy, which can lie above or below the true saddle. Where the way in has a top too, the values are for the one whose free energy at 500 K is estimated to be higher, and each rate takes whichever is higher by its own method and temperature. A second learned potential also annealed some of the best structures, and its structure is used where DFT found that clearly lower. A lower pose or path, or another reaction altogether, may exist.", "warnings": "The optimiser's points go through the program's interface for dynamics, which can warn of a trajectory's energy whenever the search jumps to an unrelated structure. A real change of electronic state at a given structure shows against its single point, and is then listed as a doubt.", "states": "All of these are r²SCAN+rVV10's, unless a key names another method. An atom's number is its place in the cell, and a bonded neighbour is any atom within about 1.3 times the sum of the covalent radii, which at a saddle can be a mere contact. Energies count from the surface before the step, with any arriving gas far away. A slab's gap and edges are those of the whole thin slab at its k-points, surface states and underside included, so they aren't the material's own. The dipole is the whole cell's, and is positive where its positive end is on top. The room above a site is the mean distance to the inhibitors' nearest heavy atom from points 1.5, 3 and 4.5 Å above it, each counted up to 6 Å. Positions are those of the precursor and the atoms that hold it, with the vacuum along +z.", "rates": "Rates are by transition-state theory, from each named method's energies on r²SCAN+rVV10's structures, with a value for each temperature. The spread is the range of the methods' logarithms. rev-vdW-DF2 and optB88-vdW are close kin, so their agreement shows little. Gases are ideal, with their translation, rigid rotation, symmetry number and spin. Calculated vibrations are r²SCAN+rVV10's harmonic ones, of the whole molecule and of the surface's light atoms that it engages. A small imaginary one counts as real, and any under 50 cm⁻¹ is raised to that. Estimated vibrations come from a rule of ours, which turns a gas's rigid motions into soft vibrations and is fitted to calculated ones, so their prefactors are only typical ones. On 919 calculated states, most of them outside that fit, it misses the free energy's thermal part by 12% on average (about 13-fold in a rate at 280 °C), and by far more with bulky ligands, so it's shifted to match a like calculated state where there is one. For a bulky precursor that is bonded or reacting on an insulator's layer, that shift instead comes from fits of ours to how tightly its structure is held, made on about 4,000 calculated states. With each face left out in turn, they miss those states' thermal part by 5% on average (about threefold in a rate at 250 °C). They're less sure in the most crowded states, and at a top that is no saddle. Every site is taken to cover 0.2 nm², to match the calculated one, to ignore its neighbours and to trap each molecule that strikes it while it's empty. Desorption follows from that by detailed balance. “At once” marks a constant over kT/h, about 10¹³ s⁻¹, where this theory fails and no spread is given. A reaction's rate is how fast an unreacted site is converted for good, if that were its only reaction. A product can fall back until its by-product leaves, or until a further step uses it up, which is assumed to take a second. Only the time that a site spends unreacted is counted, so a rate can exceed that step's. The rate includes the wait for a molecule, so it can't exceed the collisions, and methods that all reach that limit may still differ on the barrier. Tunnelling, other conformers and a weakly bound molecule's free gliding are left out, so the spread isn't the whole error. These are single steps on an ideal face, and not rates of growth."}, "known_errors": ["This method's transition states missed our check against measurements: r²SCAN+rVV10 put 18 of 19, mostly of small molecules on silicon and metals, lower against the gas than experiments do, and was off by 0.38 eV on average (76% of their mean size, or 3.7 decades in a rate at 250 °C), and rev-vdW-DF2 by 0.30 eV (59%). A second check judged r²SCAN+rVV10's mean errors by pass marks that we fixed beforehand. Its measurements are mostly of small molecules, and its desorptions mostly of weakly bound ones, near 200 K. The 55 free-energy barriers to desorption from metals were 22% off, mostly too high, which passes, but is no better than guessing one value for all (rev-vdW-DF2 was 30% off, mostly too low, and misses). Without Au and Ag r²SCAN+rVV10's error is 32%, which would miss. The 31 on bare oxides and graphite were 18% off, which passes (rev-vdW-DF2 was 29% off, and misses). The 20 prefactors of desorption were 1.5 decades off, mostly too high, which only just passes, but is no better than guessing one value for all. The 16 free-energy barriers to a first reaction on metals were 26% off, mostly too low, which misses (rev-vdW-DF2 was 26% off, mostly too low, and misses). The 14 free-energy barriers to a layer's decomposition on metals were 51% off, mostly too high, which misses, and is no better than guessing one value for all (rev-vdW-DF2 was 50% off, and misses). The worst was four times too high, in a perfect layer that left its fragments no free site, and 3 more layers gave no value. The 10 chances that a precursor reacts at a collision were 4.2 decades off, too high in 8, which misses, and is no better than guessing one value for all (rev-vdW-DF2 was 4.0 decades off, too high in 8, and misses). About half of those references are our estimates from the dose that saturates a face, whereas the calculation is for its best site. The 12 chances that H₂ or CH₄ reacts at a collision with a metal were 1.6 decades off, too high in 12, which passes (rev-vdW-DF2 was 1.0 decades off, too high in 10, and passes). The 43 full layers' densities were 27% off, which misses. On metals the outcome was right for 42 of 43 molecules that react on heating, and 18 of 27 that leave whole, which misses. Another 5 of its slowest cases hadn't ended. No rate was checked for a precursor of Mo, Ru or Hf, on a native oxide, or for any precursor on a layer.", "The layer is one packing in a small periodic cell, on an ideal slab, and a missing molecule repeats in every cell. A real layer has a range of gaps, and boundaries and dirt, and can spread aside to make room. A co-reactant can also change it, as by hydrolysing a silane's remaining ligands. So these numbers don't say whether a real film grows. No barrier in a layer has been checked against a measurement.", "Forty cases on layers were searched again, from another seed and with twice the effort. In r²SCAN+rVV10, 76 bound states moved by 0.06 eV on average (5% of the binding), and three were lower by 0.2 to 0.9 eV. 126 reactions' tops moved by 0.15 eV (13% of their mean distance from the gas's level): 12 were lower by 0.2 to 1.3 eV, and 14 higher by 0.2 to 1.0. So the fastest rate at 250 °C moved over a hundredfold on 17 of 75 faces. Both searches share their potentials and their rules for sites, and can miss the same path.", "Outside the rates, energies are electronic ones, extrapolated to no smearing, with no zero-point, thermal or entropy terms and no spin–orbit coupling. They hold for this slab and coverage, and the slab's size wasn't varied for this case.", "These are calculated steps on ideal slabs, and no forecast of whether or where a film grows, even where the methods agree. A rule that we built on such steps called 22 of 50 published cases of selective deposition rightly (44%), where always saying “no selectivity” gets 25.", "The Al₂O₃ slab isn't in its lowest form. The values here count from the slab as it was prepared, unless they say otherwise."], "doubts": ["This is one patch of 1.1 nm² of one glass, whose sites differ from each other and from other patches'."], "on_the_full_layer": {"the_layer_alone": {"room_above_the_roomiest_site_Å": 3.0, "gap_eV": {"r²SCAN+rVV10": 4.69, "HSE06-D3(BJ)": 5.76}, "band_edges_from_the_vacuum_eV": {"r²SCAN+rVV10": {"highest_filled": -8.15, "lowest_empty": -3.46}, "HSE06-D3(BJ)": {"highest_filled": -9.02, "lowest_empty": -3.26}}, "dipole_e_Å": -1.07}, "binding": {"value": {"quantity": "adsorption energy of the whole precursor, which is negative where it binds", "eV": {"r²SCAN+rVV10": -0.63, "HSE06-D3(BJ)": -0.54, "optB88-vdW": -0.79, "rev-vdW-DF2": -0.46, "ωB97M-V": -0.65}, "agreement": "The slab's 5 methods with dispersion agree on the sign, and span 0.33 eV, or 52% of r²SCAN+rVV10's value."}, "held_by": "no bond or hydrogen bond, going by distances", "shortest_distances_Å": {"its C to an inhibitor's F": 2.97}, "height_of_its_Mo_above_the_undisturbed_layer's_highest_heavy_atom_Å": 0.8, "bader_charge_of_the_bound_molecule_e": 0.01}, "reactions": [{"sort": "loss of its CO to the gas", "equation": "Mo(CO)₆ → Mo(CO)₅* + CO", "outcome": "Its products didn't keep their bonds as DFT relaxed them."}, {"sort": "an attack at a lone pair of the inhibitor's O", "equation": "[C₂F₃O₂]* + Mo(CO)₆ → [C₂F₃O₂]Mo(CO)₅* + CO"}], "rates": {"celsius": [150, 250, 350], "gas_pressure_Pa": 10, "log10_collisions_with_a_site_per_second": [4.2, 4.2, 4.1], "the_whole_molecule": {"vibrations": "estimated", "entropy_of_adsorption_J_per_mol_K_at_250_C_and_1_bar": -162, "desorption": {"log10_prefactor_per_second_at_250_C": 16.4, "arrhenius_activation_energy_eV_at_250_C": {"r²SCAN+rVV10": 0.52, "optB88-vdW": 0.68, "HSE06-D3(BJ)": 0.42, "ωB97M-V": 0.54}, "log10_rate_constant_per_second": {"r²SCAN+rVV10": [10.2, 11.4, 12.2], "rev-vdW-DF2": [12.3, "at once", "at once"], "optB88-vdW": [8.3, 9.9, 10.9], "HSE06-D3(BJ)": [11.4, 12.4, 13.0], "ωB97M-V": [10.0, 11.2, 12.1], "spread": [4.0, null, null]}}, "log10_share_of_sites_taken_if_it_did_not_react": {"r²SCAN+rVV10": [-6.0, -7.3, -8.1], "rev-vdW-DF2": [-8.1, -8.9, -9.5], "optB88-vdW": [-4.1, -5.7, -6.8], "HSE06-D3(BJ)": [-7.2, -8.2, -8.9], "ωB97M-V": [-5.8, -7.1, -7.9], "spread": [4.0, 3.2, 2.7]}}, "reactions": [{"equation": "[C₂F₃O₂]* + Mo(CO)₆ → [C₂F₃O₂]Mo(CO)₅* + CO, where the inhibitor's group is in square brackets", "vibrations": "calculated and estimated", "over_its_transition_state_from_the_bound_molecule": {"log10_prefactor_per_second_at_250_C": 12.8, "arrhenius_activation_energy_eV_at_250_C": {"r²SCAN+rVV10": 1.56, "rev-vdW-DF2": 1.64, "optB88-vdW": 1.52, "HSE06-D3(BJ)": 1.64, "ωB97M-V": 1.45}, "log10_rate_constant_per_second": {"r²SCAN+rVV10": [-5.8, -2.2, 0.2], "rev-vdW-DF2": [-6.7, -3.0, -0.5], "optB88-vdW": [-5.3, -1.8, 0.5], "HSE06-D3(BJ)": [-6.8, -3.0, -0.5], "ωB97M-V": [-4.5, -1.2, 1.1], "spread": [2.3, 1.8, 1.6]}}, "log10_reverse_rate_constant_per_second": {"r²SCAN+rVV10": [7.5, 8.5, 9.1], "rev-vdW-DF2": [7.9, 8.8, 9.4], "optB88-vdW": [7.4, 8.4, 9.1], "HSE06-D3(BJ)": [7.8, 8.7, 9.4], "ωB97M-V": [7.2, 8.3, 8.9], "spread": [0.7, 0.5, 0.5]}, "desorption_of_its_by_product": "at once", "log10_chance_that_a_colliding_molecule_reacts_before_it_leaves": {"r²SCAN+rVV10": [-16.0, -13.6, -12.0], "rev-vdW-DF2": [-19.0, -16.1, -14.1], "optB88-vdW": [-13.5, -11.7, -10.4], "HSE06-D3(BJ)": [-18.1, -15.4, -13.5], "ωB97M-V": [-14.5, -12.4, -11.0], "spread": [5.5, 4.4, 3.7]}, "log10_rate_per_site_per_second": {"r²SCAN+rVV10": [-11.8, -9.5, -7.9], "rev-vdW-DF2": [-14.8, -11.9, -10.0], "optB88-vdW": [-9.3, -7.5, -6.3], "HSE06-D3(BJ)": [-13.9, -11.2, -9.4], "ωB97M-V": [-10.3, -8.3, -6.9], "spread": [5.5, 4.4, 3.7]}}]}}, "on_the_layer_with_one_molecule_missing": {"the_layer_alone": {"room_above_the_roomiest_site_Å": 3.6, "gap_eV": {"r²SCAN+rVV10": 4.6, "HSE06-D3(BJ)": 5.77}, "band_edges_from_the_vacuum_eV": {"r²SCAN+rVV10": {"highest_filled": -7.74, "lowest_empty": -3.14}, "HSE06-D3(BJ)": {"highest_filled": -8.6, "lowest_empty": -2.83}}, "dipole_e_Å": -0.82}, "binding": {"value": {"quantity": "adsorption energy of the whole precursor, which is negative where it binds", "eV": {"r²SCAN+rVV10": -1.06, "HSE06-D3(BJ)": -0.95, "optB88-vdW": -1.17, "rev-vdW-DF2": -0.78, "ωB97M-V": -1.12}, "agreement": "The slab's 5 methods with dispersion agree on the sign, and span 0.39 eV, or 37% of r²SCAN+rVV10's value."}, "held_by": "bonding of its O to the face's Al", "shortest_distances_Å": {"its O to the face's Al": 2.31}, "height_of_its_Mo_above_the_undisturbed_layer's_highest_heavy_atom_Å": -0.4, "bader_charge_of_the_bound_molecule_e": 0.0}, "reactions": [{"sort": "loss of its CO to the gas", "equation": "Mo(CO)₆ → Mo(CO)₅* + CO", "outcome": "DFT converged a saddle, which in the learned potential leads from the whole precursor to the products. On the way in between the inhibitors, the potential found no hump that lay above both its own top of the reaction and a level 1.1 eV under the gas.", "values": [{"quantity": "energy of the saddle, from the layer and the gas apart", "eV": {"r²SCAN+rVV10": 0.65, "HSE06-D3(BJ)": 0.71, "optB88-vdW": 0.46, "rev-vdW-DF2": 0.85, "ωB97M-V": 0.56}, "agreement": "The slab's 5 methods with dispersion agree on the sign, and span 0.39 eV, or 60% of r²SCAN+rVV10's value."}, {"quantity": "barrier, from the bound precursor to the saddle", "eV": {"r²SCAN+rVV10": 1.71, "HSE06-D3(BJ)": 1.66, "optB88-vdW": 1.62, "rev-vdW-DF2": 1.63, "ωB97M-V": 1.68}, "agreement": "The slab's 5 methods with dispersion span 0.09 eV, or 5% of r²SCAN+rVV10's value."}, {"quantity": "reaction energy with all the products on the surface, from the layer and the gas apart", "eV": {"r²SCAN+rVV10": 0.29, "HSE06-D3(BJ)": 0.41, "optB88-vdW": 0.14, "rev-vdW-DF2": 0.59, "ωB97M-V": 0.1}, "agreement": "The slab's 5 methods with dispersion agree on the sign, and span 0.49 eV, or 169% of r²SCAN+rVV10's value."}, {"quantity": "reaction energy with its last product in the gas, from the layer and the gas apart", "eV": {"r²SCAN+rVV10": 0.46, "HSE06-D3(BJ)": 0.55, "optB88-vdW": 0.36, "rev-vdW-DF2": 0.7, "ωB97M-V": 0.28}, "agreement": "The slab's 5 methods with dispersion agree on the sign, and span 0.42 eV, or 91% of r²SCAN+rVV10's value."}], "states": [{"state": "the reaction's top", "energy_eV": 0.65, "lengths_Å": {"Mo127–O101": 2.9, "Mo127–C130": 3.02}, "height_of_its_Mo_above_the_undisturbed_layer's_highest_heavy_atom_Å": -0.6, "bonded_neighbours_Å": {"O101": "H102 0.97, Al84 1.75", "Mo127": "C136 1.93, C132 2.04, C134 2.05, C138 2.05, C128 2.06", "C130": "O131 1.13"}, "bader_charges_e": {"O101": -1.44, "Mo127": 1.42, "C130": 1.14}, "gap_eV": {"r²SCAN+rVV10": 2.54, "HSE06-D3(BJ)": 3.26}, "dipole_e_Å": -1.12}, {"state": "the products on the surface", "energy_eV": 0.29, "lengths_Å": {"Mo127–O101": 2.44, "Mo127–C130": 5.39}, "height_of_its_Mo_above_the_undisturbed_layer's_highest_heavy_atom_Å": -1.1, "bonded_neighbours_Å": {"O101": "H102 0.97, Al84 1.78, Mo127 2.44", "Mo127": "C136 1.96, C132 1.96, C138 2.04, C128 2.06, C134 2.10, O101 2.44", "C130": "O131 1.13"}, "bader_charges_e": {"O101": -1.43, "Mo127": 1.46, "C130": 1.23}, "gap_eV": {"r²SCAN+rVV10": 2.65, "HSE06-D3(BJ)": 3.39}, "dipole_e_Å": -0.95}, {"state": "the surface without what leaves", "energy_eV": 0.46, "lengths_Å": {"Mo127–O101": 2.42}, "height_of_its_Mo_above_the_undisturbed_layer's_highest_heavy_atom_Å": -1.1, "bonded_neighbours_Å": {"O101": "H102 0.97, Al84 1.78, Mo127 2.42", "Mo127": "C136 1.96, C132 1.96, C138 2.04, C128 2.05, C134 2.10, O101 2.42"}, "bader_charges_e": {"O101": -1.43, "Mo127": 1.47}, "gap_eV": {"r²SCAN+rVV10": 2.64, "HSE06-D3(BJ)": 3.37}, "dipole_e_Å": -0.96}]}, {"sort": "an attack at a lone pair of the inhibitor's O", "equation": "[C₂F₃O₂]* + Mo(CO)₆ → [C₂F₃O₂]Mo(CO)₅* + CO", "outcome": "DFT converged a saddle, which in the learned potential leads from the whole precursor to the products. On the way in between the inhibitors, the potential found no hump that lay above both its own top of the reaction and a level 1.1 eV under the gas.", "values": [{"quantity": "energy of the saddle, from the layer and the gas apart", "eV": {"r²SCAN+rVV10": 0.51, "HSE06-D3(BJ)": 0.56, "optB88-vdW": 0.32, "rev-vdW-DF2": 0.75, "ωB97M-V": 0.32}, "agreement": "The slab's 5 methods with dispersion agree on the sign, and span 0.43 eV, or 84% of r²SCAN+rVV10's value."}, {"quantity": "barrier, from the bound precursor to the saddle", "eV": {"r²SCAN+rVV10": 1.57, "HSE06-D3(BJ)": 1.51, "optB88-vdW": 1.48, "rev-vdW-DF2": 1.53, "ωB97M-V": 1.44}, "agreement": "The slab's 5 methods with dispersion span 0.13 eV, or 8% of r²SCAN+rVV10's value."}, {"quantity": "reaction energy with all the products on the surface, from the layer and the gas apart", "eV": {"r²SCAN+rVV10": 0.38, "HSE06-D3(BJ)": 0.39, "optB88-vdW": 0.15, "rev-vdW-DF2": 0.54, "ωB97M-V": 0.22}, "agreement": "The slab's 5 methods with dispersion agree on the sign, and span 0.39 eV, or 103% of r²SCAN+rVV10's value."}, {"quantity": "reaction energy with its last product in the gas, from the layer and the gas apart", "eV": {"r²SCAN+rVV10": 0.61, "HSE06-D3(BJ)": 0.63, "optB88-vdW": 0.43, "rev-vdW-DF2": 0.76, "ωB97M-V": 0.43}, "agreement": "The slab's 5 methods with dispersion agree on the sign, and span 0.33 eV, or 54% of r²SCAN+rVV10's value."}], "states": [{"state": "the reaction's top", "energy_eV": 0.51, "lengths_Å": {"Mo127–O115": 3.17, "Mo127–C128": 3.47}, "height_of_its_Mo_above_the_undisturbed_layer's_highest_heavy_atom_Å": -0.7, "bonded_neighbours_Å": {"O115": "C114 1.23", "Mo127": "C138 1.93, C134 2.02, C130 2.05, C136 2.05, C132 2.07", "C128": "O129 1.12"}, "bader_charges_e": {"O115": -1.23, "Mo127": 1.41, "C128": 1.18}, "gap_eV": {"r²SCAN+rVV10": 2.41, "HSE06-D3(BJ)": 3.16}, "dipole_e_Å": -0.69}, {"state": "the products on the surface", "energy_eV": 0.38, "lengths_Å": {"Mo127–O115": 2.3, "Mo127–C128": 5.67}, "height_of_its_Mo_above_the_undisturbed_layer's_highest_heavy_atom_Å": -0.2, "bonded_neighbours_Å": {"O115": "C114 1.23, Mo127 2.30", "Mo127": "C138 1.96, C134 2.02, C136 2.03, C130 2.06, C132 2.06, O115 2.30", "C128": "O129 1.12"}, "bader_charges_e": {"O115": -1.26, "Mo127": 1.47, "C128": 1.21}, "gap_eV": {"r²SCAN+rVV10": 2.61, "HSE06-D3(BJ)": 3.16}, "dipole_e_Å": -1.14}, {"state": "the surface without what leaves", "energy_eV": 0.61, "lengths_Å": {"Mo127–O115": 2.32}, "height_of_its_Mo_above_the_undisturbed_layer's_highest_heavy_atom_Å": -0.5, "other_changes_among_the_surface's_own_bonds": "Al55–O85 formed", "bonded_neighbours_Å": {"O115": "C114 1.23, Mo127 2.32", "Mo127": "C138 1.96, C136 2.02, C134 2.03, C132 2.05, C130 2.06, O115 2.32"}, "bader_charges_e": {"O115": -1.26, "Mo127": 1.47}, "gap_eV": {"r²SCAN+rVV10": 2.59, "HSE06-D3(BJ)": 3.18}, "dipole_e_Å": -1.12}], "positions_Å": {"the reaction's top": "Al89 -2.70 5.67 15.20; C114 2.38 8.27 17.81; O115 1.16 8.09 17.87; Mo127 -0.47 5.83 19.38; C128 -0.89 9.24 19.83; O129 -0.41 9.60 20.78; C130 -1.74 6.38 20.89; O131 -2.44 6.64 21.75; C132 1.08 5.85 20.75; O133 1.87 5.75 21.55; C134 -2.10 5.66 18.19; O135 -3.06 5.52 17.56; C136 0.88 5.31 17.93; O137 1.72 5.05 17.19; C138 -0.73 3.97 19.84; O139 -0.85 2.85 20.10"}}], "rates": {"celsius": [150, 250, 350], "gas_pressure_Pa": 10, "log10_collisions_with_a_site_per_second": [4.2, 4.2, 4.1], "the_whole_molecule": {"vibrations": "estimated", "entropy_of_adsorption_J_per_mol_K_at_250_C_and_1_bar": -167, "desorption": {"log10_prefactor_per_second_at_250_C": 16.7, "arrhenius_activation_energy_eV_at_250_C": {"r²SCAN+rVV10": 0.94, "rev-vdW-DF2": 0.67, "optB88-vdW": 1.05, "HSE06-D3(BJ)": 0.84, "ωB97M-V": 1.01}, "log10_rate_constant_per_second": {"r²SCAN+rVV10": [5.4, 7.6, 9.0], "rev-vdW-DF2": [8.7, 10.3, 11.3], "optB88-vdW": [4.1, 6.5, 8.1], "HSE06-D3(BJ)": [6.7, 8.6, 9.9], "ωB97M-V": [4.7, 7.0, 8.5], "spread": [4.6, 3.8, 3.2]}}, "log10_share_of_sites_taken_if_it_did_not_react": {"r²SCAN+rVV10": [-1.2, -3.4, -4.9], "rev-vdW-DF2": [-4.5, -6.1, -7.2], "optB88-vdW": [-0.3, -2.4, -4.0], "HSE06-D3(BJ)": [-2.5, -4.5, -5.8], "ωB97M-V": [-0.6, -2.8, -4.4], "spread": [4.2, 3.7, 3.2]}}, "reactions": [{"equation": "Mo(CO)₆ → Mo(CO)₅* + CO", "vibrations": "calculated and estimated", "over_its_transition_state_from_the_bound_molecule": {"log10_prefactor_per_second_at_250_C": 13.1, "log10_rate_constant_per_second": {"r²SCAN+rVV10": [-7.1, -3.2, -0.6], "rev-vdW-DF2": [-6.2, -2.5, 0.0], "optB88-vdW": [-6.1, -2.4, 0.0], "HSE06-D3(BJ)": [-6.5, -2.8, -0.2], "ωB97M-V": [-6.7, -3.0, -0.4], "spread": [1.0, 0.8, 0.6]}}, "log10_rate_per_site_per_second_if_it_were_the_only_reaction": {"r²SCAN+rVV10": [-8.3, -6.7, -5.5], "rev-vdW-DF2": [-10.7, -8.6, -7.2], "optB88-vdW": [-6.4, -4.8, -4.0], "HSE06-D3(BJ)": [-9.0, -7.2, -6.0], "ωB97M-V": [-7.3, -5.8, -4.8], "spread": [4.3, 3.8, 3.2]}}, {"equation": "[C₂F₃O₂]* + Mo(CO)₆ → [C₂F₃O₂]Mo(CO)₅* + CO, where the inhibitor's group is in square brackets", "vibrations": "calculated and estimated", "over_its_transition_state_from_the_bound_molecule": {"log10_prefactor_per_second_at_250_C": 13.0, "arrhenius_activation_energy_eV_at_250_C": {"r²SCAN+rVV10": 1.55, "rev-vdW-DF2": 1.51, "optB88-vdW": 1.46, "HSE06-D3(BJ)": 1.49, "ωB97M-V": 1.43}, "log10_rate_constant_per_second": {"r²SCAN+rVV10": [-5.5, -2.0, 0.4], "rev-vdW-DF2": [-5.0, -1.6, 0.8], "optB88-vdW": [-4.5, -1.1, 1.1], "HSE06-D3(BJ)": [-4.8, -1.4, 0.9], "ωB97M-V": [-4.0, -0.8, 1.4], "spread": [1.5, 1.2, 1.0]}}, "log10_reverse_rate_constant_per_second": {"r²SCAN+rVV10": [10.9, 11.1, 11.3], "rev-vdW-DF2": [9.9, 10.4, 10.7], "optB88-vdW": [10.5, 10.8, 11.1], "HSE06-D3(BJ)": [10.5, 10.8, 11.0], "ωB97M-V": [11.1, 11.3, 11.5], "spread": [1.2, 0.9, 0.8]}, "desorption_of_its_by_product": {"log10_rate_constant_per_second": {"r²SCAN+rVV10": [12.9, "at once", "at once"], "rev-vdW-DF2": ["at once", "at once", "at once"], "optB88-vdW": [12.3, 12.7, 13.0], "HSE06-D3(BJ)": [12.8, "at once", "at once"], "ωB97M-V": ["at once", "at once", "at once"]}}, "log10_chance_that_a_colliding_molecule_reacts_before_it_leaves": {"r²SCAN+rVV10": [-10.9, -9.6, -8.6], "rev-vdW-DF2": [-13.7, -11.8, -10.5], "optB88-vdW": [-8.6, -7.7, -7.0], "HSE06-D3(BJ)": [-11.5, -10.0, -9.0], "ωB97M-V": [-8.7, -7.8, -7.1], "spread": [5.1, 4.1, 3.5]}, "log10_rate_per_site_per_second_if_it_were_the_only_reaction": {"r²SCAN+rVV10": [-6.8, -5.4, -4.5], "rev-vdW-DF2": [-9.5, -7.7, -6.4], "optB88-vdW": [-4.7, -3.5, -2.9], "HSE06-D3(BJ)": [-7.3, -5.9, -4.9], "ωB97M-V": [-4.6, -3.6, -3.0], "spread": [4.9, 4.2, 3.5]}}]}}, "run_times": ["annealing of the layer with the learned potential PET-MAD and D3(BJ), 2 runs (126 to 131 atoms): 353 to 760 s each on 16 vCPUs (AMD EPYC, Intel Xeon).", "search for the precursor's poses on the layer with the learned potential PET-MAD and D3(BJ), 2 runs (139 to 144 atoms): 1,067 to 1,167 s each on 16 vCPUs (AMD EPYC).", "search for the precursor's reaction in the layer with the learned potential PET-MAD and D3(BJ), 4 runs (139 to 144 atoms): 3,563 to 4,276 s each on 16 vCPUs (AMD EPYC, Intel Xeon).", "r²SCAN+rVV10 relaxation of a molecule in the DFT code, with the learned potential PET-MAD choosing the steps, 2 runs (2 to 13 atoms): 12 to 93 s each on 8 vCPUs (AMD EPYC).", "r²SCAN+rVV10 single point of a molecule in the DFT code, with a search for lower electronic states, 2 runs (2 to 13 atoms): 19 to 57 s each on 8 vCPUs (AMD EPYC).", "r²SCAN+rVV10 relaxation, with the learned potential PET-MAD choosing the steps, 22 runs (126 to 144 atoms): 27 to 472 s each on 16 vCPUs (AMD EPYC, Intel Xeon).", "anneals by molecular dynamics, and relaxations with a learned potential, and not DFT, 6 runs (139 to 144 atoms): 136 to 231 s each on one shared H100.", "r²SCAN+rVV10 single point, with a search for lower electronic states, 15 runs (126 to 144 atoms): 55 to 132 s each on 16 vCPUs (AMD EPYC, Intel Xeon).", "r²SCAN+rVV10 search for a saddle in the DFT code, with the learned potential PET-MAD choosing the steps, 8 runs (139 to 144 atoms): 115 to 1,464 s each on 16 vCPUs (AMD EPYC, Intel Xeon).", "rev-vdW-DF2 single point, with a search for lower electronic states, 2 runs (126 to 131 atoms): 91 to 119 s each on 16 vCPUs (Intel Xeon).", "optB88-vdW single point, with a search for lower electronic states, 2 runs (126 to 131 atoms): 40 to 42 s each on 16 vCPUs (AMD EPYC).", "HSE06-D3(BJ) single point, with a search for lower electronic states, 2 runs (126 to 131 atoms): 137 to 573 s each on 16 vCPUs (AMD EPYC, Intel Xeon).", "ωB97M-V single point, with a search for lower electronic states, 2 runs (126 to 131 atoms): 525 to 1,306 s each on 16 vCPUs (AMD EPYC, Intel Xeon).", "rev-vdW-DF2 single point of a molecule in the DFT code, with a search for lower electronic states, 2 runs (2 to 13 atoms): 11 to 28 s each on 8 vCPUs (AMD EPYC).", "optB88-vdW single point of a molecule in the DFT code, with a search for lower electronic states, 2 runs (2 to 13 atoms): 10 to 29 s each on 8 vCPUs (AMD EPYC).", "HSE06-D3(BJ) single point of a molecule in the DFT code, with a search for lower electronic states (13 atoms): 12 s on one H100.", "ωB97M-V single point of a molecule in the DFT code, with a search for lower electronic states (13 atoms): 28 s on one H100.", "HSE06-D3(BJ) single point of a molecule in the DFT code, with a search for lower electronic states (2 atoms): 19 s on 8 vCPUs (Intel Xeon).", "ωB97M-V single point of a molecule in the DFT code, with a search for lower electronic states (2 atoms): 28 s on 8 vCPUs (AMD EPYC).", "rev-vdW-DF2 single points on 6 structures in the DFT code, with a search for lower electronic states (144 atoms): 255 s on 16 vCPUs (AMD EPYC).", "optB88-vdW single points on 6 structures in the DFT code, with a search for lower electronic states (144 atoms): 322 s on 16 vCPUs (AMD EPYC).", "HSE06-D3(BJ) single points on 6 structures in the DFT code, with a search for lower electronic states (144 atoms): 3,599 s on 16 vCPUs (Intel Xeon).", "ωB97M-V single points on 6 structures in the DFT code, with a search for lower electronic states (144 atoms): 9,349 s on 16 vCPUs (Intel Xeon).", "r²SCAN+rVV10 force constants by finite differences in the DFT code, 5 runs (126 to 144 atoms): 71 to 2,957 s each on 16 vCPUs (AMD EPYC, Intel Xeon).", "r²SCAN+rVV10 force constants by finite differences in the DFT code (13 atoms): 405 s on 8 vCPUs (AMD EPYC).", "rev-vdW-DF2 single points on 7 structures in the DFT code, with a search for lower electronic states (139 atoms): 343 s on 16 vCPUs (AMD EPYC).", "optB88-vdW single points on 7 structures in the DFT code, with a search for lower electronic states (139 atoms): 713 s on 16 vCPUs (Intel Xeon).", "HSE06-D3(BJ) single points on 7 structures in the DFT code, with a search for lower electronic states (139 atoms): 1,557 s on 16 vCPUs (AMD EPYC).", "ωB97M-V single points on 7 structures in the DFT code, with a search for lower electronic states (139 atoms): 5,522 s on 16 vCPUs (AMD EPYC)."]}